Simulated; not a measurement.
{"formula": "Zn3GaAlSe6", "space_group": "R3", "property": "point defect", "of": {"defect": "Si on Al's site"}, "method": {"name": "r²SCAN supercell at one k-point, searched from several starting structures in PBEsol, corrected for its size, and set against HSE06's band edges", "program": "VASP 6.6.1, with our DFT code for the band edges and the permittivity, and pydefect 0.10.1 for the correction"}, "notes": ["Charges from +1 to −1 were calculated, in a supercell of 55 atoms whose images lie 10.2 Å apart. There, at one mean-value k-point, away from Γ, VASP relaxed eleven defect structures with PBEsol, and then, with r²SCAN, the best at each charge that the defect held. A relaxation stops, often at its first step in the second functional, once it is predicted to gain under 4 meV more in the first or 8 meV in the second, and that gain is counted. One that runs out of steps may have up to 50 meV left. The size correction (after Kumagai and Oba) uses a static permittivity of 9.0 to 9.7 by axis.", "The remaining notes are on the crystal's structure and ground state.", "The gap in r²SCAN is typically 20 to 30% too narrow, by our tests."], "caution": "Some of these results are doubtful; see the notes after them.", "values": {"host_band_gap_eV": 2.58, "stable_charges": null, "transition_levels": [{"charges": "+1/0", "above_valence_band_eV": null, "below_conduction_band_eV": null}, {"charges": "0/-1", "above_valence_band_eV": null, "below_conduction_band_eV": null}], "formation_energy_with_fermi_level_at_valence_band_top_eV": {"+1": -0.63, "0": null, "-1": 3.77}, "formation_energy_with_fermi_level_in_mid_gap_eV": null, "growth_for_these_energies": {"favours_the_defect": "most", "chemical_potentials_from_elements_at_0_K_eV": {"Si": 0.0, "Al": -1.46}, "in_equilibrium_with": ["the phases into which the crystal would decompose, in its place", "elemental Si", "solid ZnSe from the Materials Project", "solid ZnAl₂Se₄ from the Materials Project", "solid SiSe₂ from the Materials Project"]}, "unpaired_electrons": {"+1": 0, "0": 1, "-1": 0}}, "structure": {"cell": {"a": 6.867, "c": 19.354}, "sites": [["Zn", "9b", 0.0057, 0.3154, 0], ["Ga", "3a", 0, 0, 0.1647], ["Al", "3a", 0, 0, 0.5006], ["Se", "3a", 0, 0, 0.2907], ["Se", "3a", 0, 0, 0.6261], ["Se", "3a", 0, 0, 0.9478], ["Se", "9b", 0.0005, 0.3363, 0.127]], "relaxed_in": "r²SCAN", "starting_structure": "a calculated one, made by putting other elements into a structure from the Materials Project or the Crystallography Open Database and relaxing it with the learned potential PET-OMat"}, "ground_state": {"method": "r²SCAN", "program": "our DFT code", "energy_above_hull_meV_per_atom": 22, "magnetic_order": "none"}, "notes_on_the_results": {"notes": ["Aligned by the mean electrostatic potential, HSE06's valence-band top lies 0.32 eV below r²SCAN's, and its conduction-band bottom 0.18 eV above r²SCAN's, whose gap is 2.09 eV with the supercell's settings. Unless it is said below, a deep level stays put while those edges move, so its depth changes by that edge's shift.", "The charges' crossing (+1/−1) lies 2.20 eV above the valence-band top.", "At a charge of +1, it has 4 Se at 2.30 to 2.33 Å, where Al had 4 Se at 2.41 Å. At a charge of −1, it has 4 Se at 2.51 to 2.86 Å, where Al had 4 Se at 2.41 Å. At a charge of 0 the defect has the localised electron. 26% of its orbital is on one Si, with 56% in all on four Se nearby. The Si's 4 bonds to Se, of 2.30 to 2.33 Å, lengthen by between 0.15 and 0.18 Å.", "These energies put the crystal 22 meV per atom above its competing phases of other formulas, which is within the functional's error, so it is taken as level with them, which narrows the chemical potentials' range or fixes them.", "The following capture's numbers are only for information, and aren't settled, since the energy of one of its two charges isn't. At a charge of 0 the defect can capture a hole from the valence-band top, which frees 2.05 eV. The atoms then move, by 4.0 amu^½ Å in mass-weighted distance, and give 0.69 eV to phonons, so the emission peaks at 1.36 eV. Of that relaxation, 0.10 eV is the correction for the cell's size, mostly for the ions' polarisation beyond it. The motion and its forces are only those within the cell. By the forces that set off that motion, the phonons' mean energy is 22 meV, and so the Huang–Rhys factor is 32. That makes the band 0.29 eV wide at half its height in the cold, and 0.46 eV at 300 K. The two states' parabolas cross 0.67 eV up, which is the classical barrier to capture without light. Any error in HSE06's gap passes into these energies.", "At a charge of 0 the electron is loosely trapped. In our tests such ones came out up to 1.1 eV deeper than in HSE06, so that charge's energy and levels aren't settled. That charge may be the lowest in mid-gap, so the energy there isn't settled.", "These numbers aren't settled, and are only for information. The charges that came out stable are +1, 0 and −1. With the Fermi level at the valence-band top, the formation energy came out at 1.42 eV at a charge of 0. A localised carrier's energy is from an orbital of the distorted cell without it, and moves with its band edge from r²SCAN to HSE06. Counted from the valence-band top, the runs put the level (+1/0) at 2.05 eV and the level (0/−1) at 2.35 eV. In mid-gap the formation energy came out at 0.66 eV.", "With the Fermi level less than 0.63 eV above the valence-band top its energy is below zero, so it would form until it had pushed the Fermi level back.", "Only the nearest neighbours are listed, so longer bonds may be left out. HSE06 often makes so wide a gap too narrow, by a few tenths of an eV or, in the widest, by over 2 eV, so levels may lie further from one edge or both than is given, and one just inside the true gap may be missed. The edges' error also passes into the formation energies of charged states, and of those with a shallow or localised carrier."], "on_the_method": {"known_error": "Twenty donors' levels were 0.15 eV from measured ones on average, but the seven deeper than 0.1 eV were 0.4 off and the worst 1.4; formation energies were 0.5 eV off for Schottky and Frenkel pairs, nearly all in halides, and a like calculation of neutral oxygen vacancies was 0.8 eV off."}}, "run_times": {"this_property": ["Our DFT code, r²SCAN single point (11 atoms, 50 k-points): 6 s on 4 vCPUs (AMD EPYC).", "Our DFT code, HSE06 single point with band energies (11 atoms, 50 k-points, bands at 2 k-points): 2.1 min on 16 vCPUs (Intel Xeon).", "Our DFT code, r²SCAN single point with band energies (11 atoms, 81 k-points, bands at 4 k-points): 8 s on 4 vCPUs (AMD EPYC).", "Our DFT code, r²SCAN DFPT Γ-point phonons, permittivity and Born charges with their ground state (11 atoms, 4×4×4 k-mesh, further k-points of its own for the field's response): 84 s on 16 vCPUs (AMD EPYC).", "pydefect, finite-size charge corrections, 16 runs: 2 to 3 s each on 4 vCPUs, summing to 35 s.", "Its runs, timed or not, include those on the perfect crystal, and any on an element, but not those behind its hull of competing phases."]}}